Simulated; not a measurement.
{"compound": "Al2(C6H14NO)2(Me)4", "formula": "C16H40Al2N2O2", "g_per_mol": 346.5, "ligands_with_charges_guessed_from_their_bond_lengths": {"C6H14NO": "CC(C)N([O-])C(C)C, bound by 1 O to 2 metal atoms", "Me": "[CH3-], bound by 1 C"}, "crystal": "The start is a measured structure (at 153 K, Mitzel et al., 2004, doi:10.1039/b311781b; COD 7013677). As it's used here, it's in P-1 and is made of molecules, with 1 C16H40Al2N2O2 in a primitive cell.", "method": "Plane-wave PAW DFT in VASP 6.6.1, at 520 eV, without spin–orbit coupling. rev-vdW-DF2 relaxed the crystal, with its cell and in its starting symmetry unless a mode at Γ proved clearly unstable, and the free molecule. r²SCAN-D4, r²SCAN+rVV10 and, in all but the dearest crystals, PBE0-D4 are single points on those structures. The compound is taken to stay this crystal and to evaporate whole: melting, other crystal forms, the loss of a ligand and decomposition weren't calculated, so a value doesn't show that it can be sublimed. Each molecule is in a cube that keeps it over 9 Å from its images, with a dipole correction. The crystal's k-mesh is 2×2×2 for its energies, in a primitive cell of 7.9×8.2×9.4 Å. PBE0's exact exchange is cut off at 7 Å in both phases. No other size of molecule was tried in the vapour. Every method shares rev-vdW-DF2's harmonic vibrations. The crystal has no thermal expansion or disorder, which overstates the entropy of sublimation and the pressure. The gas is ideal, with one conformer and any mirror image. Above its melting point the real pressure is the liquid's, which is lower. The vibrations come from finite differences, of 0.007 Å in the gas and 0.007 Å in the crystal, in a cell of 186 atoms at one k-point, with Phonopy and no dipole–dipole correction. Imaginary modes count as real, and none as under 8 cm⁻¹. By our own approximation, each group that can turn has a weak further spring, so that its entropy tends to a free rotor's and doesn't grow without limit.", "known_errors": ["In a check against measurements, rev-vdW-DF2 met our marks for enthalpies and temperatures, but missed our mark for changes between like compounds. They're mostly halides, carbonyls, cyclopentadienyls and β-diketonates, with no amide or alkoxide. Some vibrations, single points and gases' shapes were redone after its first scores.", "On 69 measured crystals the enthalpy's mean error was 13% in rev-vdW-DF2, 13% in r²SCAN-D4, 19% in r²SCAN+rVV10 and 11% in PBE0-D4, with biases of +8%, +3%, +17% and +3%. Part of that is the measurements', as two of one compound differ by 13% on average, in the 39 that have several. In rev-vdW-DF2 the change between 92 like pairs was off by 14 kJ/mol (81% of its mean size), with the right sign in 40 of the 53 changes of 10 kJ/mol or more.", "On 29, the kelvins at which a measured pressure is reached were off by 8%, 12%, 8% and 12%, in that order of methods, and the pressures by a mean 1.0, 1.6, 1.0 and 1.7 powers of ten. For the 16 metal-organics, hypothetical packings included, log10 of the calculated pressure over the measured one averaged +1.2, +1.9, +0.1 and +2.4, and 9 M(acac)3's entropies of sublimation were 12 to 20% too high, which r²SCAN+rVV10's high enthalpies offset.", "Hypothetical packings were off by 24% in 25 enthalpies and 15% in 6 temperatures, in rev-vdW-DF2. The worst temperature, ZrBr4's, was off by -44%.", "A second DFT program, our DFT code, repeated 44 early crystals' static energies on the same structures. It differed by a mean 1.5% in r²SCAN+rVV10, but was always lower in rev-vdW-DF2: by 4 to 7% for compounds with carbon, and by up to 18% for halides.", "In small crystals, 680 eV (six tested) or finer grids (five) moved the static energies by 0.6% at most. Another 3 Å on the least vacuum and the mesh's least repeat (eleven) moved them by up to 0.3%, or 2% in SbI3. A larger cell for the vibrations moved six crystals' entropies by up to 1.6%, and their lowest optical modes by up to 7%, but in 39 whose first cell had forces of over 0.04 eV/Å it moved the entropy by up to 6%, and in 17 of those a low mode by 10 to 58%. ", "For a random 30 early molecules of over 35 atoms, a longer search of the gas's shapes, from another seed, gained at most 0.6 kJ/mol (0.3% of the static energy). "], "spin": {"net_unpaired_electrons": "0", "about": "No other spin of the crystal's own molecule was calculated. The monomer's spin was chosen separately."}, "sublimation": [{"change": "Al2(C6H14NO)2(Me)4, crystal → Al2(C6H14NO)2(Me)4, gas", "static_energy_kJ_per_mol": {"rev-vdW-DF2": 132.8, "r²SCAN-D4": 113.0, "r²SCAN+rVV10": 132.2, "PBE0-D4": 104.9, "range": "27.9 kJ/mol, 23% of their mean size"}, "enthalpy_at_298_K_kJ_per_mol": {"rev-vdW-DF2": 130.2, "r²SCAN-D4": 110.4, "r²SCAN+rVV10": 129.6, "PBE0-D4": 102.3, "range": "27.9 kJ/mol, 24% of their mean size"}, "entropy_at_298_K_and_1_bar_J_per_mol_K": 243, "zero_point_change_kJ_per_mol": -1.1}, {"change": "1/2 Al2(C6H14NO)2(Me)4, crystal → AlC8H20NO (the monomer), gas", "static_energy_kJ_per_mol": {"rev-vdW-DF2": 146.8, "r²SCAN-D4": 144.3, "r²SCAN+rVV10": 155.3, "PBE0-D4": 138.4, "range": "16.9 kJ/mol, 12% of their mean size"}, "enthalpy_at_298_K_kJ_per_mol": {"rev-vdW-DF2": 141.8, "r²SCAN-D4": 139.3, "r²SCAN+rVV10": 150.3, "PBE0-D4": 133.4, "range": "16.9 kJ/mol, 12% of their mean size"}, "entropy_at_298_K_and_1_bar_J_per_mol_K": 232, "zero_point_change_kJ_per_mol": -4.7}], "vapour_pressure_over_the_crystal": {"°C": [25, 125, 175, 225], "log10_Pa": {"r²SCAN-D4": [-1.7, 3.1, 4.7, 6.0], "r²SCAN+rVV10": [-5.0, 2.5, 4.0], "PBE0-D4": [-0.3, 4.2, 5.7, 6.8]}, "K_at_which_it_is_133_Pa_(1_Torr)": {"rev-vdW-DF2": 439, "r²SCAN-D4": 372, "r²SCAN+rVV10": 437, "PBE0-D4": 344, "range": "95 K, 24% of their mean size"}, "share_of_the_molecules_there": {"Al2(C6H14NO)2(Me)4": {"rev-vdW-DF2": 0.99, "r²SCAN-D4": 1.0, "r²SCAN+rVV10": 1.0, "PBE0-D4": 1.0}, "AlC8H20NO (the monomer)": {"rev-vdW-DF2": 0.011, "r²SCAN-D4": 2.4e-05, "r²SCAN+rVV10": 0.00091, "PBE0-D4": 5.2e-06}}}, "parts_of_the_first_static_energy_kJ_per_mol": {"parting_the_rigid_molecules_in_rev-vdW-DF2": 134.4, "their_relaxing_in_the_gas_in_rev-vdW-DF2": -1.6, "the_D4_term_of_r²SCAN-D4": 78.1, "the_D4_term_of_PBE0-D4": 122.4}, "in_rev-vdW-DF2": {"mean_bonds_Å": {"measured": {"Al–O": 1.862, "Al–C": 1.953}, "relaxed_crystal": {"Al–O": 1.885, "Al–C": 1.972}, "gas": {"Al–O": 1.886, "Al–C": 1.971}}, "crystal": {"density_g_per_cm3": 1.105, "short_contacts_between_molecules_Å": {"H···H": 2.22, "C···H": 2.92, "C···C": 3.49}, "lowest_optical_modes_at_Γ_cm-1": "43 57 61 63 69 74 81 104 111 115 123 127", "space_group": "P-1", "hall_symbol": "-P 1", "cell_Å_and_degrees": [7.883, 8.155, 9.387, 67.107, 84.938, 69.738], "fractional_sites": "Al 0.3431 0.0173 0.5970; O 0.4009 0.0533 0.3917; N 0.2575 0.0730 0.2889; C 0.3566 0.3012 0.0504; C 0.1366 0.4166 0.2308; C 0.1936 0.9398 0.1127; C 0.3555 0.7263 0.3688; C 0.2089 0.2644 0.1634; C 0.3274 0.9154 0.2341; C 0.2090 0.2511 0.6319; C 0.2502 0.8067 0.7030; H 0.4701 0.3054 0.1078; H 0.4103 0.1942 0.9988; H 0.3000 0.4396 0.9546; H 0.2451 0.4222 0.2930; H 0.0292 0.3919 0.3108; H 0.0791 0.5562 0.1364; H 0.0575 0.9579 0.1583; H 0.2376 0.8107 0.0874; H 0.1848 0.0600 0.0028; H 0.4466 0.7034 0.4616; H 0.4159 0.6107 0.3269; H 0.2248 0.7185 0.4178; H 0.0940 0.2700 0.1003; H 0.4595 0.9146 0.1814; H 0.0633 0.2947 0.6019; H 0.2512 0.3742 0.5659; H 0.2190 0.2275 0.7556; H 0.3398 0.6669 0.7067; H 0.1196 0.8389 0.6453; H 0.2211 0.7930 0.8238"}, "gas": {"Al2(C6H14NO)2(Me)4": {"search": "The learned potential OrbMol-v2 relaxed 40 shaken starts, with any groups turned, and no other isomer tried. DFT relaxed the shape that it has in the crystal's start, and the potential's lowest. They ended within 0.3 kJ/mol.", "ligand_atoms_at_bonding_distance": "Al has 2 C and 2 O (×2)", "dipole_D": 0.0, "symmetry_within_0.3_Å": {"symmetry_number": 1}, "lowest_modes_cm-1": "8 23 48 66 91 92 106 109 111 116 128 139", "structure_Å": "Al -0.696 -0.243 -1.276; Al 0.696 0.243 1.276; O -1.015 0.377 0.464; O 1.015 -0.377 -0.464; N -2.302 1.056 0.704; N 2.302 -1.056 -0.704; C -2.475 0.205 3.109; C -3.321 -1.149 1.155; C -3.317 3.145 1.525; C -1.348 3.222 -0.004; C 2.475 -0.205 -3.109; C 3.321 1.149 -1.155; C 3.317 -3.145 -1.525; C 1.348 -3.222 0.004; C -3.064 0.254 1.695; C -2.012 2.445 1.130; C 3.064 -0.254 -1.695; C 2.012 -2.445 -1.130; C -1.516 -1.974 -1.740; C -0.874 1.142 -2.667; C 1.516 1.974 1.740; C 0.874 -1.142 2.667; H -1.512 -0.324 3.121; H -2.329 1.206 3.544; H -3.160 -0.346 3.771; H -2.399 -1.747 1.145; H -3.720 -1.108 0.131; H -4.053 -1.663 1.796; H -4.064 3.041 0.721; H -3.115 4.217 1.663; H -3.748 2.764 2.460; H -0.430 2.736 -0.353; H -1.083 4.229 0.350; H -2.037 3.316 -0.857; H 1.512 0.324 -3.121; H 2.329 -1.206 -3.544; H 3.160 0.346 -3.771; H 2.399 1.747 -1.145; H 3.720 1.108 -0.131; H 4.053 1.663 -1.796; H 4.064 -3.041 -0.721; H 3.115 -4.217 -1.663; H 3.748 -2.764 -2.460; H 0.430 -2.736 0.353; H 1.083 -4.229 -0.350; H 2.037 -3.316 0.857; H -4.036 0.773 1.731; H -1.329 2.437 2.005; H 4.036 -0.773 -1.731; H 1.329 -2.437 -2.005; H -2.573 -1.822 -2.019; H -1.495 -2.746 -0.956; H -1.026 -2.402 -2.633; H -0.176 1.992 -2.597; H -1.895 1.562 -2.630; H -0.757 0.699 -3.672; H 2.573 1.822 2.019; H 1.495 2.746 0.956; H 1.026 2.402 2.633; H 0.176 -1.992 2.597; H 1.895 -1.562 2.630; H 0.757 -0.699 3.672"}, "AlC8H20NO (the monomer)": {"search": "The learned potential OrbMol-v2 relaxed 64 shaken starts, with its groups turned and its ligands swung about the metal. DFT relaxed the shape that it has in the crystal's start, and the potential's lowest. The second ended lower, by 7.2 kJ/mol.", "net_unpaired_electrons": 0, "ligand_atoms_at_bonding_distance": "Al has 2 C and 1 N and 1 O", "dipole_D": 2.81, "symmetry_within_0.3_Å": {"symmetry_number": 1, "is_chiral": true}, "lowest_modes_cm-1": "40 55 71 97 103 119 149 163 189 204 215 217", "structure_Å": "Al -1.289 -0.941 0.267; O -1.137 0.849 0.101; N 0.237 0.294 0.039; C -1.933 -1.966 -1.284; C -1.386 -1.723 2.073; C 0.065 1.401 -2.225; C 1.454 -0.687 -1.885; C 1.112 2.293 1.286; C 2.298 0.039 1.402; C 0.941 0.610 -1.261; C 0.968 0.773 1.254; H -2.998 -2.222 -1.146; H -1.399 -2.926 -1.391; H -1.852 -1.430 -2.242; H -1.607 -0.976 2.853; H -0.437 -2.212 2.356; H -2.166 -2.499 2.133; H -0.811 0.818 -2.542; H -0.297 2.331 -1.771; H 0.663 1.647 -3.116; H 2.074 -1.259 -1.179; H 2.068 -0.460 -2.771; H 0.616 -1.325 -2.203; H 1.834 2.660 0.540; H 1.475 2.606 2.276; H 0.137 2.767 1.105; H 2.156 -1.052 1.385; H 2.755 0.310 2.365; H 3.013 0.312 0.610; H 1.810 1.240 -1.006; H 0.315 0.475 2.090"}}}, "doubts": ["Some of these results are doubtful; see the notes after them."], "notes_on_the_results": {"doubts": ["Free Al2(C6H14NO)2(Me)4 has 1 mode under 15 cm⁻¹ in size. Unless it's only a group's turning, such a mode swings too far in the harmonic model, and each may overstate the pressure two to four times."]}, "run_times": ["r²SCAN single point on a molecule, to choose its spin, in VASP, 2 runs (31 to 62 atoms): 41 to 109 s each on 16 vCPUs (AMD EPYC).", "rev-vdW-DF2 relaxation of a crystal and its cell in VASP (62 atoms): 192 s on 16 vCPUs (AMD EPYC).", "rev-vdW-DF2 force constants of a crystal by finite differences in VASP, 2 runs (186 atoms): 5,935 to 6,270 s each on 16 vCPUs (AMD EPYC).", "phonons and free energies from the force constants, in Phonopy (62 atoms): 3 s on 4 vCPUs (Intel Xeon).", "single points on a crystal, up to r²SCAN+rVV10, in VASP (62 atoms): 196 s on 16 vCPUs (AMD EPYC).", "single points on a crystal, up to PBE0, in VASP (62 atoms): 882 s on 16 vCPUs (AMD EPYC).", "rev-vdW-DF2 single point on a molecule in its crystal's shape, in VASP (62 atoms): 168 s on 16 vCPUs (AMD EPYC).", "a search of a molecule's shapes, with the learned potential OrbMol-v2, 3 runs (31 to 62 atoms): 167 to 228 s each on 8 vCPUs (AMD EPYC, Intel Xeon).", "rev-vdW-DF2 relaxation of a molecule in VASP, 4 runs (31 to 62 atoms): 370 to 1,476 s each on 16 vCPUs (AMD EPYC, Intel Xeon).", "rev-vdW-DF2 force constants of a molecule by finite differences in VASP, 10 runs (31 to 62 atoms): 939 to 2,523 s each on 16 vCPUs (AMD EPYC, Intel Xeon).", "single points on a molecule, up to r²SCAN+rVV10, in VASP, 2 runs (31 to 62 atoms): 248 to 569 s each on 16 vCPUs (AMD EPYC, Intel Xeon).", "single points on a molecule, up to PBE0, in VASP, 2 runs (31 to 62 atoms): 167 to 795 s each on 16 vCPUs (AMD EPYC)."]}